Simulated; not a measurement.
{"formula": "HfCu", "space_group": "P4/nmm", "property": "plasma frequency and Fermi velocity", "method": {"name": "r²SCAN", "program": "Our DFT code and BoltzTraP2 26.3.1", "known_error": "In our tests on 28 metals, its plasma frequencies missed the measured ones by 13% in the median and were mostly too high, most of all in the magnets Fe and FeSn, at 1.7 and 2.6 times the measured."}, "notes": ["BoltzTraP2 interpolated the bands from 664 irreducible k-points. The sums over the Fermi surface are at 300 K, without spin–orbit coupling. The plasma frequency is Drude's, unscreened. All electrons are taken to have one mean free path λ, which isn't calculated. Correlations that make electrons heavier are left out."], "caution": "The crystal's structure or ground state is in some doubt; see the notes after the results.", "structure": {"origin_choice": 2, "cell": {"a": 3.256, "c": 6.292}, "sites": [["Hf", "2c", 0.25, 0.25, 0.1581], ["Cu", "2c", 0.25, 0.25, 0.5974]], "relaxed_in": "r²SCAN", "starting_structure": "a calculated one, made by putting other elements into a structure from the Materials Project or the Crystallography Open Database and relaxing it with the learned potential PET-OMat"}, "values": {"plasma_frequency_eV": 4.87, "rms_fermi_velocity_1e5_m_per_s": 5.23, "resistivity_times_mean_free_path_1e-16_ohm_m2": 11.4, "lowest_plasma_frequency_eV": 3.77, "highest_plasma_frequency_eV": 5.34, "resistivity_times_mean_free_path_along_best_axis_1e-16_ohm_m2": 9.56, "resistivity_times_mean_free_path_along_worst_axis_1e-16_ohm_m2": 18.3}, "ground_state": {"method": "r²SCAN", "program": "our DFT code", "energy_above_hull_meV_per_atom": 24, "magnetic_order": "none"}, "notes_on_the_results": {"notes": ["The plasma frequency is 5.34 eV in the ab plane and 3.77 along c, with a root mean square of 4.87. On their own k-mesh, these sums have 0.55 states per eV and atom at the Fermi level.", "The resistivity times λ is 9.56 × 10⁻¹⁶ Ω m² in the ab plane and 18.3 along c, with a harmonic mean of 11.4.", "The remaining notes are on the crystal's structure and ground state.", "Only estimates put some other structures of this formula higher, so one may still be lower. They rest on stored DFT results in VASP's r²SCAN, shifted by a fit to the scale of our DFT code's r²SCAN. Only the shift depends on structures that a learned potential relaxed."]}, "run_times": {"this_property": ["Our DFT code, r²SCAN single point with band energies, 5 runs (4 atoms, 648 k-points): from 9 s (bands at 108 k-points) to 19 s (bands at 664 k-points) on 4 vCPUs (AMD EPYC), summing to 67 s.", "BoltzTraP2, band interpolation and Boltzmann transport, 3 runs (4 atoms, 2 bands): from 4 s (108 irreducible k-points) to 7 s (664 irreducible k-points) on 4 vCPUs (AMD EPYC), summing to 15 s.", "Together these used 5.5 vCPU-minutes."]}}